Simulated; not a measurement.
{"material": "amorphous Si₅₀N₃₄H₁₆ at 2.310 g/cm³", "nominal_atomic_percent": {"H": 16.0, "N": 34.0, "Si": 50.0}, "how_its_cells_were_made": "Learned potentials (NEPs) cooled 6 melts of about 112 atoms (starting temperature 3200 to 3800 K) at 7 to 34 K/ps, at the stated density. Of several coolings of each, the amorphous one of lowest energy was annealed by the learned potential PET-MAD. The amorphous ones were 6 from NEP89. VASP, in r²SCAN+rVV10 without spin, then relaxed each glass's atoms at 0 K. Springs hindered gas molecules from forming while it was hot. The density is an input. So fast a quench leaves far more dangling bonds than a real film has, and the composition may really crystallise or unmix.", "cells": 6, "density": {"method": "It's an input.", "g_per_cm3": 2.31}, "pressure": {"method": "The static pressure at that density, in r²SCAN+rVV10 by our DFT code.", "known_error": "It was within 1.5 GPa of VASP's in 19 films. It depends on the quench, and isn't a prediction of a deposited film's stress.", "gpa": -1.6}, "thermal_conductivity": {"method": "Calculated by the harmonic theory of Allen and Feldman, in r²SCAN+rVV10 without spin, by our plane-wave PAW DFT code. That relaxed each cell's atoms again at its volume, to 0.003 eV/Å, and found its force constants by perturbation theory, at 500 eV and the k-point (¼, ¼, ¼). They were interpolated to 4×4×4 wavevectors, with the long-ranged forces of the Born charges. Those forces are left out in cells 4 and 6, and the levels there are smeared by 0.05 eV. A mode's diffusivity sums its couplings to the others by the heat flux, and we gave that sum's delta function a Gaussian's standard deviation of 1.4 to 1.5 meV, which is four spacings of the lower half of the modes. The modes have Bose–Einstein statistics, and the structure is frozen at every temperature. Anharmonicity, the long free paths of sound waves, any electrons' heat and a film's interfaces are left out.", "known_error": "It failed its check, and can read far too low. For 17 films of silicon nitride, silicon and carbon at room temperature, it gave a median 0.7 of the measured value, and 0.4 to 1.0 for eight in ten. It told them apart no better than one constant does. Hydrogenated silicon came out at a third of the measured value, and a bulk diamond-like carbon at under a tenth. Three carbon films read 0.8 to 1.5 at room temperature, and 0.4 to 0.9 at 100 K.", "numerical_tests": "In tests on ten networks' cells, more k-points moved the value at 300 K by 1% or less, and the Born charges' forces by up to 3%. Twice the atoms raised silicon's by 11%. VASP's force constants, with our own sum, agreed within about 1% in one cell.", "cautions": ["Some of these results are doubtful; see the notes after them."], "at_300_k_w_per_m_k": 0.776, "its_standard_error_over_the_cells": 0.01, "by_cell_at_300_k_w_per_m_k": {"1": 0.794, "2": 0.828, "3": 0.727, "4": 0.762, "5": 0.78, "6": 0.768}, "thermal_diffusivity_at_300_k_mm2_per_s": 0.439, "by_temperature_w_per_m_k": {"100 K": 0.363, "150 K": 0.528, "200 K": 0.641, "250 K": 0.72, "300 K": 0.776, "400 K": 0.849, "500 K": 0.891, "600 K": 0.917}, "notes_on_the_results": {"cautions": ["In every cell, halving or doubling the Gaussian changes the value at 100 K by 10 to 15%.", "Cell 4: Its response to a field was very uneven, or off by over 10% by the program's estimate, so it was run again without the field.", "Cell 6: Its response to a field was very uneven, or off by over 10% by the program's estimate, so it was run again without the field."]}}, "minimum_thermal_conductivity": {"method": "Cahill and Pohl's formula, for comparison, with the speeds of sound from Voigt's averages of VASP's r²SCAN+rVV10 elastic constants. For those a learned potential proposed how the ions follow a strain.", "known_error": "For 17 films, the value at 300 K was a median 0.75 of the measured one, and 0.55 to 1.5 for eight in ten. It told them apart no better than one constant does.", "longitudinal_and_transverse_speeds_km_per_s": [7.92, 4.67], "at_300_k_w_per_m_k": 1.3, "at_high_temperature_w_per_m_k": 1.7}, "thermodynamics": {"method": "Our harmonic sums over the same r²SCAN+rVV10 modes of our DFT code, at constant volume.", "known_error": "They weren't checked against measurements. They leave out anharmonicity, expansion, the glass transition and the configurational entropy.", "heat_capacity_j_per_g_k": {"100 K": 0.228, "150 K": 0.394, "200 K": 0.541, "250 K": 0.664, "300 K": 0.766, "400 K": 0.914, "500 K": 1.01, "600 K": 1.08}, "vibrational_entropy_at_300_k_j_per_k_and_mole_of_atoms": 12.2, "zero_point_energy_mev_per_atom": 116.0}, "vibrations": {"method": "Our sums over the same harmonic r²SCAN+rVV10 modes and Allen–Feldman diffusivities of our DFT code, with the cells pooled. A participation ratio is 1 where all atoms share a mode's energy equally.", "known_error": "They weren't checked against measurements. In four cells of various glasses, VASP's wavenumbers agreed within about 5 cm⁻¹ (root mean square). So small a cell describes the lowest band poorly, and overstates a localised mode's participation ratio.", "columns": ["per cent of the modes", "their mean diffusivity in mm²/s", "per cent of the conductivity at 300 K", "their mean participation ratio at Γ", "per cent of the infrared intensity at Γ, by the Born charges of cells 1, 2, 3 and 5"], "by_wavenumber_per_cm": {"0 to 200": [13.1, 0.817, 40.3, 0.33, 0.6], "200 to 400": [25.6, 0.486, 41.2, 0.42, 3.3], "400 to 600": [20.1, 0.254, 13.2, 0.32, 8.3], "600 to 800": [14.3, 0.102, 2.5, 0.16, 27.6], "800 to 1000": [17.2, 0.144, 2.5, 0.18, 48.7], "1000 to 1200": [4.0, 0.088, 0.2, 0.08, 6.6], "1200 to 1400": [0.3, 0.0, 0.0, 0.01, 0.2], "1400 to 1600": [0.1, 0.0, 0.0, 0.02, 0.0], "2000 to 2200": [1.9, 0.002, 0.0, 0.01, 1.9], "2200 to 2400": [2.2, 0.002, 0.0, 0.01, 1.9], "2400 to 2600": [0.1, 0.0, 0.0, 0.01, 0.0], "3200 to 3400": [0.2, 0.0, 0.0, 0.01, 0.2], "3400 to 3600": [0.7, 0.0, 0.0, 0.01, 0.5], "3600 to 3800": [0.1, 0.0, 0.0, 0.01, 0.0]}}, "dielectric_response": {"method": "Perturbation theory in r²SCAN+rVV10 by our DFT code, on a shifted 2×2×2 mesh, with the ions' part from the harmonic modes at Γ. One soft mode can dominate that part in a cell, so these are medians over cells 1, 2, 3 and 5.", "known_error": "These weren't checked against measurements, and defect levels in a quenched cell's gap can inflate them. In 16 cells the electronic constant was a median 7% above that of a method in VASP, and the static one 11%.", "electronic_dielectric_constant": 6.67, "static_dielectric_constant": 9.7, "mean_born_charges_e": {"H": -0.37, "N": -2.74, "Si": 1.98}}, "run_times": ["r²SCAN+rVV10 relaxation, perturbation theory with a field and Allen–Feldman sums in our DFT code, 6 runs (112 atoms): 744 to 925 s each on 16 vCPUs (AMD EPYC).", "r²SCAN+rVV10 relaxation, perturbation theory and Allen–Feldman sums in our DFT code, 2 runs (112 atoms): 672 to 712 s each on 16 vCPUs (AMD EPYC)."]}